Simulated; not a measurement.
{"formula": "ErFe2Si2", "space_group": "I4/mmm", "property": "magnetic ground state among collinear orders", "method": {"name": "r²SCAN", "program": "our DFT code", "known_error": "On metals of V to Ni other than oxides and halides in our tests, it told rightly whether a magnet has a net moment or is an antiferromagnet in 82 of 96, made strong magnets' net moments 14% too large on average, and gave moments to 13 of 22 that have no magnetic order. Its competing phases and elements may have used one too. Put on one zero, their energies agreed within 0.13 meV per atom in nine of ten, but about one magnetic run in fifty ended in another state."}, "notes": ["The moments are spins alone, and a site's is that within a sphere whose radius is about 0.4 of its atom's shortest bond.", "The polarisation is averaged over about 0.1 eV.", "Moments that are too large can reverse the polarisation's sign, as they do in iron.", "Er is calculated as trivalent, with its 4f electrons held in the core, so their moment and levels are left out. Its PAW file is pslibrary's, regenerated with an added f projector that was set by agreement with VASP.", "In our tests r²SCAN made most magnetic metals' net moments too large, a few by over half. A weak moment can be several times too large, and even a large one may not be real."], "caution": "Some of these results are doubtful; see the notes after them.", "values": {"magnetic_order_without_4f_moments": "ferromagnetic", "kind_of_order_is_decided_in_this_method": true, "net_moment_without_4f_moments_μB_per_formula_unit": 4.98, "magnetisation_without_4f_moments_T": 0.76, "site_moments_without_4f_moments_μB": {"Fe": 2.57, "Si": -0.06}, "spin_polarisation_at_fermi_level_percent_without_4f_moments": 9, "list_of_orders": [{"order": "parallel spins", "energy_meV_per_magnetic_atom": 0}, {"order": "spins opposed in none of the Fe–Fe pairs at 2.71 Å and all at 5.21 Å", "energy_meV_per_magnetic_atom": 43}, {"order": "spins opposed in half of the Fe–Fe pairs at 2.71 Å and all at 5.21 Å", "energy_meV_per_magnetic_atom": 150}, {"order": "spins opposed in half of the Fe–Fe pairs at 2.71 Å and none at 5.21 Å", "energy_meV_per_magnetic_atom": 169}, {"order": "spins opposed in all of the Fe–Fe pairs at 2.71 Å and none at 5.21 Å", "energy_meV_per_magnetic_atom": 205}]}, "structure": {"cell": {"a": 3.83, "c": 10.421}, "sites": [["Er", "2a", 0, 0, 0], ["Fe", "4d", 0, 0.5, 0.25], ["Si", "4e", 0, 0, 0.3867]], "relaxed_in": "r²SCAN", "starting_structure": "a calculated one from the Materials Project"}, "ground_state": {"method": "r²SCAN", "program": "our DFT code", "energy_above_hull_meV_per_atom": 0}, "notes_on_the_results": {"notes": ["By their coarse meshes of k-points, the list's energies can be several meV off.", "This is the lowest state found from 21 collinear starts. The list's distances and energies, per Fe, are from rougher runs with fewer k-points, on one structure close to the final one. With the two compared states relaxed and with the full k-points, the best other state lies 40 meV per Fe higher. The list leaves out further states, from +267 up."]}}